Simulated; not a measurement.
{"formula": "NaCd2F5", "space_group": "Cmcm", "property": "refractive index and optical absorption", "method": {"name": "r²SCAN by independent particles, moved to HSE06's gap, without excitons, local fields, phonons or spin–orbit coupling", "program": "dft", "known_error": "In our tests on 54 crystals with direct gaps over 1.2 eV, it missed the refractive index measured below the gap by 3% on average, while Abbe numbers were about a quarter too high, and absorption near the edge was often only half the measured."}, "notes": ["The onsets rest on HSE06's gap, which is too narrow in such halides, and leave out excitons, which lower a real edge and so take back part of that error. In our tests on five, that gap lay from 1.5 eV under the measured edge of absorption to 0.3 above it.", "The remaining notes are on the crystal's structure and ground state.", "The gap of a halide in r²SCAN is typically 25 to 35% too narrow, by our tests."], "values": {"refractive_index_at_long_wavelengths": 1.43, "electronic_permittivity": 2.05, "refractive_index_at_589_nm": 1.44, "refractive_index_at_589_nm_by_polarisation": {"along a": 1.44, "along b": 1.45, "along c": 1.44}, "birefringence_at_long_wavelengths": 0.008, "birefringence_at_589_nm": 0.009, "abbe_number": 64, "onset_of_direct_absorption_at_1_per_μm_eV": 6.24, "onset_above_band_gap_eV": 0.8, "onset_of_direct_absorption_at_10_per_μm_eV": 6.8, "direct_absorption_at_589_nm_per_μm": 0, "efficiency_of_an_ideal_solar_cell_0.5_μm_thick_by_direct_absorption_percent": 0.0}, "structure": {"cell": {"a": 4.26, "b": 11.258, "c": 11.087}, "sites": [["Na", "4c", 0, 0.1906, 0.25], ["Cd", "8f", 0, 0.1376, 0.5664], ["F", "4c", 0, 0.7808, 0.25], ["F", "8f", 0, 0.05, 0.1124], ["F", "8f", 0, 0.3008, 0.0659]], "relaxed_in": "r²SCAN", "starting_structure": "a calculated one from the Alexandria database"}, "ground_state": {"method": "r²SCAN", "program": "dft", "energy_above_hull_meV_per_atom": 56, "magnetic_order": "none"}, "notes_on_the_results": {"notes": ["Every transition is moved up by 1.38 eV, which makes the least direct gap 5.63 eV, as in HSE06. The band gap in HSE06 is 5.44 eV, and without phonons nothing is absorbed between the two.", "The transition across r²SCAN's least direct gap, at Γ, is forbidden or nearly so: its Kane energy 2|p|²/m is under 0.01 eV. The first transition at that point whose mean Kane energy is 1 eV or more lies 0.86 eV higher.", "Direct absorption that is under 1 per μm, but can still matter in a thick piece, begins at the least direct gap of 5.63 eV.", "Some polarisation reaches 1 per μm at 6.16 eV, and at 6.35 eV all of them do, a spread of 0.19 eV. By axis, it is first reached at 6.35 eV along a, 6.16 eV along b and 6.19 eV along c.", "Up to 13 eV, the mean ε₂, smoothed by 0.1 eV, has a peak of 0.94 at 9.0 eV."]}, "run_times": {"this_property": ["HSE06 single point with band energies (16 atoms, 24 k-points, bands at 4 k-points): 20 s on 16 vCPUs (Intel Xeon).", "r²SCAN single point with independent-particle optics (16 atoms, 80 k-points, 40-point k-mesh for the optics, 139 bands, k·p interpolation between the k-points): 2.2 min on 4 vCPUs (Intel Xeon).", "r²SCAN single point with independent-particle optics (16 atoms, 80 k-points, 1 k-point for the optics, 31 empty bands): 57 s on 4 vCPUs (Intel Xeon).", "Together these used 18 vCPU-minutes."]}}